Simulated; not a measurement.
{"formula": "La2CoPt3Si4", "space_group": "P-4m2", "property": "orbital make-up of the electronic states", "method": {"name": "r²SCAN, with Löwdin's projections of the states", "program": "our DFT code", "known_error": "In our tests on 61 crystals, our DFT code and VASP agreed within 0.05 eV on a centre and 1 point on a share nine times in ten, but another choice of orbitals often changes a share by 10 to 60% of itself, and typically moves a centre by 0.1 eV, or by 0.3 for an early metal's d and 0.7 for a metal's p."}, "notes": ["Our DFT code projects the states on free atoms' orbitals, made orthogonal by Löwdin's method, and our own script averages over energy, so counts and shares are approximate.", "A shell's centre is the mean energy of the middle 80% of its filled states, over all its element's atoms, and its marks are the means around their 10% and 90% points. Its count includes its share of the bonds, so a formally empty shell has one too.", "Energies are from the Fermi level, and states are counted down to −12 eV, or −17 for La 5d and Si 3p. A shell may have gaps between its marks, so its centre is a mean and needn't be a level. Weight in a distant band can pull a mark far out, and the centre too.", "Densities of states are of both spins, and are converged to about 5%, except beside narrow peaks and in dips. Those at the Fermi level are averaged over about 0.1 eV, so beside a steep edge they take in its tail.", "The rest of the states lies in shells that aren't named, such as most elements' outer s, or in no orbital, as between the atoms. Most metals' empty p shells aren't projected on, so their neighbours' counts and shares take in part of that weight.", "The d shell of La is wide enough to take in part of the neighbours' states, so its weight in the filled states and at the Fermi level can be too high.", "The f shell of La is empty in the free atom, so its count is mixed in from other states, and its weight in the filled states and at the Fermi level depends much on the projection.", "These states are calculated without spin–orbit coupling, which would split Pt 5d.", "The remaining notes are on the crystal's structure and ground state.", "r²SCAN can give a metal moments that are too large, or that the real one lacks, and can choose the wrong order."], "values": {"filled_shells": {"La 5d": {"electrons_per_atom": 2.3, "centre_eV": -2.92, "lower_mark_eV": -8.2, "upper_mark_eV": -0.4}, "La 4f": {"electrons_per_atom": 0.2, "centre_eV": -2.17, "lower_mark_eV": -5.9, "upper_mark_eV": -0.3}, "Co 3d": {"electrons_per_atom": 7.8, "centre_eV": -2.08, "lower_mark_eV": -3.6, "upper_mark_eV": -0.7}, "Pt 5d": {"electrons_per_atom": 8.9, "centre_eV": -4.39, "lower_mark_eV": -6.3, "upper_mark_eV": -2.2}, "Si 3p": {"electrons_per_atom": 2.9, "centre_eV": -3.77, "lower_mark_eV": -7.5, "upper_mark_eV": -0.7}}, "states_at_the_fermi_level_per_eV_per_atom": 0.42, "mean_states_per_eV_per_atom_in_ranges_from_the_fermi_level": {"−1.5 to 0 eV": 0.64, "−0.3 to 0 eV": 0.38, "0 to 0.3 eV": 0.45, "0 to 1.5 eV": 0.37}, "shares_at_the_fermi_level_percent": {"Si 3p": 29, "La 5d": 28, "Co 3d": 14, "Pt 5d": 14, "La 4f": 4, "the rest": 11}, "states_at_the_fermi_level_per_eV_per_atom_of_its_element": {"La 5d": 0.6, "La 4f": 0.077, "Co 3d": 0.59, "Pt 5d": 0.19, "Si 3p": 0.31}}, "structure": {"cell": {"a": 4.243, "c": 9.922}, "sites": [["La", "2g", 0, 0.5, 0.2509], ["Co", "1a", 0, 0, 0], ["Pt", "1b", 0.5, 0.5, 0], ["Pt", "2g", 0, 0.5, 0.6225], ["Si", "1c", 0.5, 0.5, 0.5], ["Si", "1d", 0, 0, 0.5], ["Si", "2g", 0, 0.5, 0.8769]], "relaxed_in": "r²SCAN", "starting_structure": "a calculated one from the Alexandria database"}, "ground_state": {"method": "r²SCAN", "program": "our DFT code", "energy_above_hull_meV_per_atom": 0, "magnetic_order": "antiferromagnetic"}, "notes_on_the_results": {"notes": ["Within 1.5 eV of the Fermi level the density of states, per eV and atom and averaged over about 0.1 eV, is highest (0.92) at the lower end of that range. Within 1.5 eV of the Fermi level it is lowest (0.25) at +0.60 eV."]}, "run_times": {"this_property": ["Our DFT code, r²SCAN single point with density of states (20 atoms, 144 k-points, 847-point k-mesh for the density of states, spin-polarised): 3.6 min on 16 vCPUs (AMD EPYC)."]}}